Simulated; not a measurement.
{"formula": "Sr4Se3", "space_group": "R-3m", "property": "band gap", "method": {"name": "HSE06, without phonons or spin–orbit coupling", "program": "dft", "known_error": "In our tests HSE06 closed several narrow gaps, of up to 0.3 eV, and an optical one of 0.75 eV. A zero can also be false where the real crystal has a lower symmetry."}, "notes": ["The calculation keeps the crystal's symmetry, so it could miss a gap that needs orbitals or charges to order, or atoms to pair."], "values": {"band_gap_eV": 0.0}, "structure": {"cell": {"a": 4.385, "c": 43.295}, "sites": [["Sr", "6c", 0, 0, 0.1259], ["Sr", "6c", 0, 0, 0.375], ["Se", "3a", 0, 0, 0], ["Se", "6c", 0, 0, 0.2495]], "relaxed_in": "r²SCAN+rVV10", "starting_structure": "a calculated one from the Alexandria database"}, "ground_state": {"method": "r²SCAN+rVV10", "program": "dft", "energy_above_hull_meV_per_atom": 45, "band_gap_eV": 0.0, "magnetic_order": "none"}, "notes_on_the_results": {"notes": ["The valence and conduction bands overlap, by at least 0.11 eV."]}, "run_times": {"this_property": ["HSE06 single point with band energies (7 atoms, 100 k-points, bands at 4 k-points): 30 s on 16 vCPUs (AMD EPYC)."]}}